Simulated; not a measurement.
{"formula": "Ac3Be2CrO8", "space_group": "P-3m1", "property": "magnetic ground state among collinear orders", "method": {"name": "r²SCAN+U (U = 1 eV on Cr)", "program": "dft", "known_error": "On oxides and halides with a U in our tests, it told rightly whether a magnet has a net moment or is an antiferromagnet in 158 of 184, missed measured ordered moments by 0.3 μB on average, and gave an order to 10 of 11 that really have none."}, "notes": ["The moments are spins alone, and a site's is that within a sphere whose radius is about 0.4 of its atom's shortest bond.", "The values with spin–orbit coupling rest on a further run, with no atom moved and the spins started along c. All the others leave it out.", "In our tests on oxides, the gap in r²SCAN with a U missed measured ones by 0.5 eV on average, and was about as often too wide as too narrow.", "The nearest spins form triangles, whose three spins can't all be opposed. So a non-collinear order, which this search leaves out, may be lower."], "caution": "Some of these results are doubtful; see the notes after them.", "structure": {"cell": {"a": 5.402, "c": 6.889}, "sites": [["Be", "2d", "1/3", "2/3", 0.2762], ["Cr", "1a", 0, 0, 0], ["Ac", "1b", 0, 0, 0.5], ["Ac", "2d", "1/3", "2/3", 0.8367], ["O", "2d", "1/3", "2/3", 0.5019], ["O", "6i", 0.1687, 0.8313, 0.1782]], "relaxed_in": "r²SCAN+U (U = 1 eV on Cr)", "starting_structure": "a calculated one from the Alexandria database"}, "values": {"magnetic_order": "antiferromagnetic", "kind_of_order_is_decided_in_this_method": true, "net_moment_μB_per_formula_unit": 0.0, "site_moments_μB": {"Cr": [2.4, -2.4]}, "with_spin_orbit": {"sizes_of_spin_moments_μB": {"Cr": 2.4}}, "without_it_on_the_same_k_points": {"sizes_of_spin_moments_μB": {"Cr": 2.4}}, "list_of_orders": [{"order": "the ground state's order (spins opposed in 2/3 of the Cr–Cr pairs at 5.40 Å and all at 6.89 Å)", "energy_meV_per_magnetic_atom": -3.9}, {"order": "spins opposed in 2/3 of the Cr–Cr pairs at 5.40 Å and none at 6.89 Å", "energy_meV_per_magnetic_atom": -3.7}, {"order": "spins opposed in none of the Cr–Cr pairs at 5.40 Å and all at 6.89 Å", "energy_meV_per_magnetic_atom": -0.3}, {"order": "parallel spins", "energy_meV_per_magnetic_atom": 0}]}, "ground_state": {"method": "r²SCAN+U", "program": "dft", "energy_above_hull_meV_per_atom": 47}, "notes_on_the_results": {"notes": ["By their coarse meshes of k-points, the list's energies can be several meV off.", "Spins are opposed in 2/3 of the Cr–Cr pairs at 5.40 Å and in all at 6.89 Å. The spins form alternating (011) layers, 3.9 Å apart.", "This is the lowest state found from five collinear starts. The list's distances and energies, per Cr, are from rougher runs with fewer k-points, on the structure relaxed from parallel spins. With the full k-points, and relaxed only where that promised a gain, this state lies 3.9 meV per Cr below parallel spins. Relaxing this order promised next to no gain, so its structure is the one to which the parallel start relaxed. The list leaves out the state without moments, which lies at +3026."]}}